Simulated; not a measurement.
{"formula": "BiF3", "space_group": "P-3c1", "property": "vacancy", "of": {"defect": "Bi vacancy", "charge": 0}, "method": {"name": "r²SCAN supercell, relaxed in a fixed cell", "program": "dft", "known_error": "In 25 pure metals the vacancy's energy was 0.3 eV from the measured one on average and up to 1.1 eV off, and five vacancies other than O's in compounds with a gap were 0.2 to 1.1 eV too low; no alloy or metallic compound was checked, and of magnetic compounds only two oxides, whose O vacancies were 0.3 and 0.9 eV too high."}, "notes": ["Only the neutral defect was calculated, though in a crystal with a gap a charged one may cost less.", "The values leave out spin–orbit coupling.", "The remaining notes are on the crystal's structure and ground state.", "Without spin–orbit coupling, the gap in r²SCAN of a compound of Pb, Bi or Po can be far wider than the real one, as it is in PbTe and Bi₂Te₃.", "With spin–orbit coupling a gap in r²SCAN is usually too narrow, so it needn't be nearer the real one than the gap without."], "caution": "The crystal's structure or ground state is in some doubt; see the notes after the results.", "values": {"formation_energy_with_its_atom_put_in_its_element_eV": null, "element_as": null, "change_of_net_moment_muB": null}, "structure": {"cell": {"a": 7.042, "c": 7.173}, "sites": [["Bi", "6f", 0.3456, 0, 0.25], ["F", "2a", 0, 0, 0.25], ["F", "4d", "1/3", "2/3", 0.1811], ["F", "12g", 0.0644, 0.3749, 0.9203]], "relaxed_in": "r²SCAN", "starting_structure": "a calculated one from the Materials Cloud three-dimensional crystals database, as copied in the data set Massive Atomic Diversity"}, "ground_state": {"method": "r²SCAN", "program": "dft", "energy_above_hull_meV_per_atom": 11, "magnetic_order": "none"}, "notes_on_the_results": {"notes": ["Its energy isn't settled. Of the 25 atoms over 5.0 Å away, it moves 6 by more than the 0.5 Å that is allowed. The largest such move is F's 0.69 Å, so the supercell may be too small for it, or the crystal unstable. The crystal itself has a lower form, into which the defect lets it relax. With the atom put back, the supercell of 72 atoms relaxes to 3 meV per atom under the crystal, or 0.24 eV in all. There F has moved furthest, by 0.62 Å, and to within 0.1 Å the space group is P6_3. In a supercell of 72 atoms that repeats every 10.1 Å, the calculation gave 10.05 eV for the vacancy, against rhombohedral Bi (space group R-3m). The vacancy is set against the supercell relaxed without it, which lies 0.24 eV under the undistorted crystal. The cell's net moment changed by 1.00 μB. A lone vacancy's energy in this crystal may be very different, so nothing here counts as a value. A learned potential (PET-OMat) gave DFT its first guess. Eight further starting structures for DFT had a new bond between two of the vacancy's anions, or one anion moved into the empty site. Those gave no clearly lower form.", "The remaining notes are on the crystal's structure and ground state.", "The crystal lies 11 meV per atom above another structure of this formula, in space group Pnma."]}, "run_times": {"this_property": ["The learned potential PET-OMat, relaxations of a supercell with a vacancy (71 atoms, 1 defect position): 95 s on 16 vCPUs (AMD EPYC).", "r²SCAN relaxation in a fixed cell, 23 runs (9 k-points): from 45 s (72 atoms, 7 steps) to 2.2 min (71 atoms, spin-polarised, 17 steps) on 16 vCPUs (AMD EPYC), summing to 31 min.", "r²SCAN single point, 26 runs: from 25 s (71 atoms, 9 k-points, spin-polarised) to 1.7 min (71 atoms, 3×3×3 k-mesh, spin-polarised) on 16 vCPUs (AMD EPYC), summing to 18 min.", "r²SCAN single point (24 atoms, 81 k-points): 13 s on 4 vCPUs (AMD EPYC).", "Together these used 14 vCPU-hours.", "Its runs, timed or not, include those on the perfect crystal, but not any shared ones behind its element's energy."]}}